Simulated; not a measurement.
{"formula": "Rb2Tl2Cl5", "space_group": "Ima2", "property": "orbital make-up of the electronic states", "method": {"name": "r²SCAN+rVV10, with Löwdin's projections of the states", "program": "our DFT code", "known_error": "In our tests on 61 crystals, our DFT code and VASP agreed within 0.05 eV on a centre and 1 point on a share nine times in ten, but another choice of orbitals often changes a share by 10 to 60% of itself, and typically moves a centre by 0.1 eV, or by 0.3 for an early metal's d and 0.7 for a metal's p."}, "notes": ["Our DFT code projects the states on free atoms' orbitals, made orthogonal by Löwdin's method, and our own script averages over energy, so counts and shares are approximate.", "A shell's centre is the mean energy of the middle 80% of its filled states, over all its element's atoms, and its marks are the means around their 10% and 90% points. Its count includes its share of the bonds, so a formally empty shell has one too.", "Energies are from the Fermi level, and states are counted down to −17 eV. A shell may have gaps between its marks, so its centre is a mean and needn't be a level. Weight in a distant band can pull a mark far out, and the centre too.", "Densities of states are of both spins, and are converged to about 5%, except beside narrow peaks and in dips. Those at the Fermi level are averaged over about 0.1 eV, so beside a steep edge they take in its tail.", "The empty d shell of Rb isn't projected on, though those of Ca, Sr and Ba are. So the other atoms' figures take in part of that weight, and can read up to about a fifth higher than they would beside one of those three.", "The rest of the states lies in shells that aren't named, such as most elements' outer s, or in no orbital, as between the atoms. Most metals' empty p shells aren't projected on, so their neighbours' counts and shares take in part of that weight.", "These states are calculated without spin–orbit coupling, which would split Rb 4p and Tl 6p."], "structure": {"cell": {"a": 22.381, "b": 8.059, "c": 7.065}, "sites": [["Rb", "8c", 0.1075, 0.0279, 0], ["Tl", "4a", 0, 0, 0.4998], ["Tl", "4b", 0.25, 0.5607, 0.0235], ["Cl", "4b", 0.25, 0.5708, 0.4628], ["Cl", "8c", 0.0163, 0.7499, 0.25], ["Cl", "8c", 0.1229, 0.0681, 0.499]], "relaxed_in": "r²SCAN+rVV10", "starting_structure": "a calculated one from the Alexandria database"}, "values": {"filled_shells": {"Rb 4p": {"electrons_per_atom": 6.0, "centre_eV": -10.81, "lower_mark_eV": -10.9, "upper_mark_eV": -10.8}, "Tl 6s": {"electrons_per_atom": 1.7, "centre_eV": -4.64, "lower_mark_eV": -7.6, "upper_mark_eV": -1.0}, "Tl 6p": {"electrons_per_atom": 1.0, "centre_eV": null, "lower_mark_eV": null, "upper_mark_eV": -2.4}, "Cl 3p": {"electrons_per_atom": 5.5, "centre_eV": -3.04, "lower_mark_eV": -4.7, "upper_mark_eV": -2.2}}, "states_at_the_fermi_level_per_eV_per_atom": 0.11, "mean_states_per_eV_per_atom_in_ranges_from_the_fermi_level": {"−1.5 to 0 eV": 0.15, "−0.3 to 0 eV": 0.095, "0 to 0.3 eV": 0.15, "0 to 1.5 eV": 0.074}, "shares_at_the_fermi_level_percent": {"Cl 3p": 47, "Tl 6s": 43, "Tl 6p": 6, "the rest": 5}, "states_at_the_fermi_level_per_eV_per_atom_of_its_element": {"Tl 6s": 0.22, "Tl 6p": 0.029, "Cl 3p": 0.096}}, "ground_state": {"method": "r²SCAN+rVV10", "program": "our DFT code", "energy_above_hull_meV_per_atom": 98, "magnetic_order": "none"}, "notes_on_the_results": {"notes": ["Part of Tl 6p lies far down, among the s bands, which pull its lower mark down to −15.8 eV, and can pull its centre too, which comes out at −6.70 eV, so neither is given as a value.", "Within 1.5 eV of the Fermi level the density of states, per eV and atom and averaged over about 0.1 eV, is highest (0.63) at −1.45 eV. It stays above half of that from −1.63 to −1.32 eV, which reaches beyond those 1.5 eV. Within 1.5 eV of the Fermi level it is lowest (0.003) at the upper end of that range."]}, "run_times": {"this_property": ["Our DFT code, r²SCAN+rVV10 single point with density of states (18 atoms, 6×6×6 k-mesh, 10×10×10 k-mesh for the density of states): 5.8 min on 16 vCPUs (Intel Xeon)."]}}